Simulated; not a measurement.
{"formula": "C7H10FO7PS", "space_group": "P-1", "property": "Bader charges", "method": {"name": "r²SCAN+rVV10, with Bader's analysis of the density", "program": "our DFT code", "known_error": "In our tests on over 100 crystals, our DFT code's and VASP's mean charges of an element differed by 0.01 e in the median, and by about 0.3 e at most, in perchlorates, where our DFT code's match a calculation with all the electrons."}, "notes": ["Sites are numbered by element in the order of the structure's list, and are given only where an element's atoms differ by 0.05 e or more.", "A Bader charge is not an oxidation state: in a salt it's usually smaller, and in an alloy it also counts how the atoms share the space.", "Our own script averages the atoms' charges, and gives any maximum of the density on a bond between two like atoms of a non-metal or metalloid to those atoms.", "The remaining notes are on the crystal's structure and ground state.", "In a crystal of molecules, the gap in r²SCAN+rVV10 was typically 35 to 45% narrower than by G₀W₀ in our tests."], "values": {"mean_charges_e": {"C": -0.05, "H": 0.39, "P": 3.65, "O": -1.41, "S": 3.36, "F": -0.69}, "charges_of_unlike_sites_e": {"C1": 0.01, "C2": -0.2, "C3": 0.0, "C4": -0.72, "C5": 0.02, "C6": 0.03, "C7": 0.5, "H1": 0.12, "H2": 0.11, "H3": 0.68, "H4": 0.11, "H5": 0.67, "H6": 0.1, "H7": 0.66, "H8": 0.67, "H9": 0.11, "H10": 0.67, "O1": -1.51, "O2": -1.46, "O3": -1.46, "O4": -1.41, "O5": -1.39, "O6": -1.26, "O7": -1.4}, "mean_basin_volumes_Å3": {"C": 10.4, "H": 3.6, "P": 3.5, "O": 17.3, "S": 5.2, "F": 15.4}}, "structure": {"cell": {"a": 7.805, "b": 8.429, "c": 8.848, "alpha": 96.19, "beta": 105.75, "gamma": 110.44}, "sites": [["C", "2i", 0.0021, 0.3665, 0.1571], ["C", "2i", 0.0564, 0.5332, 0.2503], ["C", "2i", 0.081, 0.3988, 0.7437], ["C", "2i", 0.1437, 0.2845, 0.1493], ["C", "2i", 0.1944, 0.7305, 0.9256], ["C", "2i", 0.2761, 0.496, 0.8265], ["C", "2i", 0.3282, 0.6613, 0.9132], ["H", "2i", 0.0368, 0.27, 0.673], ["H", "2i", 0.1086, 0.212, 0.027], ["H", "2i", 0.2173, 1.0057, 0.7394], ["H", "2i", 0.2442, 0.8604, 0.9979], ["H", "2i", 0.261, 0.3576, 0.479], ["H", "2i", 0.2931, 0.379, 0.1864], ["H", "2i", 0.2967, 0.9727, 0.3249], ["H", "2i", 0.3255, 0.9288, 0.617], ["H", "2i", 0.3845, 0.4453, 0.8205], ["H", "2i", 0.4358, 0.1274, 0.7224], ["P", "2i", 0.1308, 0.1317, 0.2763], ["O", "2i", 0.065, 0.0149, 0.7732], ["O", "2i", 0.1813, 0.2304, 0.4532], ["O", "2i", 0.2892, 0.0635, 0.2628], ["O", "2i", 0.3035, 0.8314, 0.4374], ["O", "2i", 0.3491, 0.5721, 0.5004], ["O", "2i", 0.3502, 0.006, 0.7203], ["O", "2i", 0.421, 0.6794, 0.2699], ["S", "2i", 0.2993, 0.6598, 0.3727], ["F", "2i", 0.4826, 0.2403, 0.0111]], "relaxed_in": "r²SCAN+rVV10", "starting_structure": "a measured one from the Crystallography Open Database"}, "ground_state": {"method": "r²SCAN+rVV10", "program": "our DFT code", "energy_above_hull_meV_per_atom": 188, "magnetic_order": "none"}, "notes_on_the_results": {"notes": ["The remaining notes are on the crystal's structure and ground state.", "Its volume ends 7% smaller than in the measured structure from which it began. The calculation leaves out thermal and zero-point expansion."]}, "run_times": {"this_property": ["Our DFT code, r²SCAN+rVV10 single point with Bader charges (54 atoms, 80 k-points): 51 s on 16 vCPUs (Intel Xeon)."]}}